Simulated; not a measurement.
{"formula": "Ba2GeTe5", "space_group": "Cm", "property": "lattice thermal conductivity", "of": {"temperature_K": 300}, "method": {"name": "the phonons' Boltzmann equation with three-phonon, four-phonon and isotope scattering, and wave-like tunnelling between branches, on forces from r²SCAN+rVV10", "program": "The DFT code, phono3py 4.13 and FourPhonon 1.3, with our own scripts for the force constants", "known_error": "In our test of r²SCAN near 300 K on 7 crystals with such strongly damped phonons, it was typically a factor of 1.4 from the measured value, and mostly too low."}, "notes": ["The crystal is taken as perfectly ordered, and any mixing of its elements on one kind of site, as in a solid solution, would usually lower the conductivity, and greatly if their masses differ widely.", "The conductivity is a mean over directions, for the perfect lattice as it is at 0 K, whether or not that survives to this temperature.", "The force constants were fitted to the forces in 178 randomly displaced supercells, with Born charges found by perturbation theory with r²SCAN.", "The strongest bonds set the cubic forces' share, which says little of a loosely held atom.", "The carriers' medians are weighted by the heat that each mode carries, and that of the free path needn't be the product of the other two. These medians follow whichever modes still carry the heat, so more scattering can raise them.", "Branches are counted from the lowest at each wavevector.", "The phonons' mesh has 1,386 wavevectors, and a listed mode's share of the heat is that of all its equivalent wavevectors together. The modes nearest Γ also stand for the longer waves that the mesh misses, so their shares, and those of the lowest frequencies, depend on the mesh. The four-phonon rates are sampled at random, so the lifetime and share of a mode that is scattered mostly that way can be far off.", "Tunnelling between branches is in the conductivity, and is left out of the shares of the heat and of the medians.", "An element's sites are numbered in the order in which the structure lists them.", "Wavevectors q are in the reciprocal axes of the conventional cell.", "The values leave out spin–orbit coupling."], "caution": "Some of these results are doubtful; see the notes after them.", "values": {"conductivity_W_per_m_K": 0.39, "conductivity_by_axis_W_per_m_K": {"a": 0.35, "b": 0.51, "c": 0.34}, "principal_conductivities_W_per_m_K": [0.3, 0.36, 0.51], "isotopically_pure_conductivity_W_per_m_K": 0.39, "conductivity_in_100_nm_grains_W_per_m_K": 0.35, "conductivity_by_axis_within_one_100_nm_grain_W_per_m_K": {"a": 0.31, "b": 0.47, "c": 0.3}, "frequency_below_which_heat_is_carried_in_100_nm_grains_cm-1": {"50%": 24, "90%": 68}, "percent_of_heat_by_the_lowest_three_branches_in_100_nm_grains": 66, "lattice_thermal_diffusivity_mm2_per_s": 0.36, "isochoric_heat_capacity_MJ_per_m3_K": 1.07, "heat_carriers": {"median_free_path_nm": 6.4, "median_speed_km_per_s": 1.4, "median_lifetime_ps": 4.2, "percent_of_heat_capacity_that_carries_half_the_heat": 0.88}, "frequency_below_which_heat_is_carried_cm-1": {"50%": 20, "90%": 64}, "percent_of_heat_by_frequency_cm-1": {"0 to 10": 16, "10 to 20": 34, "20 to 30": 17, "30 to 40": 7, "40 to 50": 8, "50 to 60": 7, "60 to 70": 4, "70 to 80": 3, "over 80": 4}, "percent_of_heat_by_branch": {"1": 23, "2": 26, "3": 22, "4": 3, "5": 3, "6": 4, "7 to 24": 19}, "modes_that_carry_the_most_heat": [{"branch": 3, "at": "q = (1/9, 0, −2/99)", "equivalent_wavevectors": 2, "frequency_cm-1": 12, "speed_km_per_s": 2.7, "lifetime_ps": 36, "percent_of_heat": 3.6}, {"branch": 1, "at": "q = (1/9, 0, −2/99)", "equivalent_wavevectors": 2, "frequency_cm-1": 5, "speed_km_per_s": 2.9, "lifetime_ps": 22, "percent_of_heat": 2.6}, {"branch": 3, "at": "q = (0, 1/7, 0)", "equivalent_wavevectors": 2, "frequency_cm-1": 14, "speed_km_per_s": 3.3, "lifetime_ps": 18, "percent_of_heat": 2.5}, {"branch": 1, "at": "q = (1/9, 1/7, −2/99)", "equivalent_wavevectors": 4, "frequency_cm-1": 7, "speed_km_per_s": 2.1, "lifetime_ps": 23, "percent_of_heat": 2.4}, {"branch": 2, "at": "q = (1/9, 1/7, −2/99)", "equivalent_wavevectors": 4, "frequency_cm-1": 10, "speed_km_per_s": 1.6, "lifetime_ps": 30, "percent_of_heat": 1.9}, {"branch": 1, "at": "q = (0, 1/7, 0)", "equivalent_wavevectors": 2, "frequency_cm-1": 5, "speed_km_per_s": 1.3, "lifetime_ps": 82, "percent_of_heat": 1.7}, {"branch": 3, "at": "q = (1/9, 1/7, −1/9)", "equivalent_wavevectors": 4, "frequency_cm-1": 18, "speed_km_per_s": 2.8, "lifetime_ps": 8.4, "percent_of_heat": 1.6}, {"branch": 2, "at": "q = (1/9, 0, −1/9)", "equivalent_wavevectors": 2, "frequency_cm-1": 9, "speed_km_per_s": 1.6, "lifetime_ps": 40, "percent_of_heat": 1.5}], "heat_capacity_weighted_anharmonic_linewidth_percent_of_frequency": 6.8, "cubic_forces_at_classical_thermal_displacements_percent_of_harmonic": 24, "four_phonon_percent_of_heat_carrying_phonons_scattering": 16, "tunnelling_percent_of_conductivity": 33}, "structure": {"cell": {"a": 8.946, "b": 11.41, "c": 7.585, "beta": 128.61}, "sites": [["Ba", "4b", 0, 0.2466, 0], ["Ge", "2a", 0.1248, 0, 0.6368], ["Te", "2a", 0.3028, 0, 0.0665], ["Te", "2a", 0.3904, 0, 0.5703], ["Te", "2a", 0.7367, 0, -0.0049], ["Te", "4b", 0.4813, 0.2909, 0.5161]], "relaxed_in": "r²SCAN+rVV10", "starting_structure": "a calculated one from the Alexandria database"}, "ground_state": {"method": "r²SCAN+rVV10", "program": "dft", "energy_above_hull_meV_per_atom": 90, "magnetic_order": "none"}, "notes_on_the_results": {"notes": ["The direction of the lowest principal value lies 19° from the normal to a and b.", "The conductivity would be 14% higher without four-phonon scattering, and unchanged in the relaxation-time approximation.", "Our own correction for the longest sound waves, which phono3py's mesh samples poorly, gives 8% of the conductivity.", "The grains' walls are taken to scatter every phonon. The conductivity in grains includes 0.13 W/(m K) of tunnelling, which was calculated again with the walls' scattering added to the modes' widths. The values by axis within one grain include tunnelling.", "Tunnelling isn't calculated again for the mean values without four-phonon scattering and with one isotope of each element, but is held at 0.13 W/(m K).", "By the fitted force constants, the lowest optical mode at Γ is 31 cm⁻¹, with 51% of its kinetic energy on Ba and 46% on Te (17% on Te2 and 17% on Te4); and the lowest mode of the waves that double the cell, at q = (0, 0, 1/2), is 8 cm⁻¹, moving the atoms mostly along a, with 68% of its kinetic energy on Te (28% on Te4 and 18% on Te2) and 24% on Ba. Under 40 cm⁻¹ the fit can be off by tens of cm⁻¹, and can hide a weak instability. A mode can be low because its atoms are heavy, so these shares needn't show which atom is held most loosely.", "At 300 K its phonons are strongly damped. Heat then also shifts their frequencies, which is left out, and can change the value by a third or more.", "In its harmonic spectrum, by frozen waves, a mode at Γ or on the zone's boundary is too soft, beside the calculation's noise, to be sure of its frequency or that it's real.", "The remaining notes are on the crystal's structure and ground state.", "The crystal lies 90 meV per atom above another structure of this formula, one built by analogy with a form of Ba₂SnTe₅, in space group Pnma.", "In r²SCAN+rVV10, a gap as narrow as this crystal's is often half the real one, or less."]}, "run_times": {"this_property": ["Drawing of randomly displaced supercells: 1 s on 4 vCPUs (Intel Xeon).", "r²SCAN+rVV10 single point, 182 runs: from 8 s (24 atoms, 16 k-points) to 80 s (40 atoms, 16 k-points) on 16 vCPUs, summing to 73 min.", "r²SCAN DFPT permittivity and Born charges with their ground state (8 atoms, 5×5×5 k-mesh, further k-points of its own for the field's response): 2.1 min on 16 vCPUs (Intel Xeon).", "phono3py and FourPhonon, phonon Boltzmann transport with three-phonon scattering and randomly sampled four-phonon processes, after a fit of force constants to given forces (8 atoms, 1,386 three-phonon q-points): 7.6 min on 16 vCPUs (Intel Xeon).", "Together these used 22 vCPU-hours."]}}